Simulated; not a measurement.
{"formula": "Li2IrCuH6", "space_group": "P-3m1", "property": "Mössbauer parameters", "of": {"nucleus": "193Ir"}, "method": {"name": "r²SCAN", "program": "dft", "known_error": "These runs use's own PAW data, which differ from the ground state's."}, "notes": ["Spin–orbit coupling is left out, which can move the gradients at and beside Ir. In our tests it moved some heavy elements' by next to nothing, and Bi's in Bi₂Se₃ by over half.", "The remaining notes are on the crystal's structure and ground state.", "The gap in r²SCAN is typically 20 to 30% too narrow, by our tests.", "With spin–orbit coupling a gap in r²SCAN is usually too narrow, so it needn't be nearer the real one than the gap without."], "structure": {"cell": {"a": 4.747, "c": 4.967}, "sites": [["Li", "2d", "1/3", "2/3", 0.1105], ["Ir", "1a", 0, 0, 0], ["Cu", "1b", 0, 0, 0.5], ["H", "6i", 0.1608, 0.8392, 0.7934]], "relaxed_in": "r²SCAN", "starting_structure": "a calculated one from the Alexandria database"}, "values": {"sites": {"Ir": {"isomer_shift_mm_per_s": 0.42, "quadrupole_splitting_mm_per_s": 1.15, "Vzz_1e21_V_per_m2": 7.48, "asymmetry": 0, "Vzz_axis": "along c"}}}, "ground_state": {"method": "r²SCAN", "program": "dft", "energy_above_hull_meV_per_atom": 39, "magnetic_order": "none"}, "notes_on_the_results": {"notes": ["The parameters are for atoms at rest. Velocities are for the γ ray of 73 keV. The splitting has the sign of eQVzz, for the ground level's tabulated quadrupole moment Q of +751 mb (Stone, IAEA, INDC(NDS)-0833, 2021).", "By Löwdin's projections in the DFT code, Ir's d orbitals hold 8.18 electrons, and dxy + dx²−y² − (dxz + dyz)/2 − dz² is +0.18, with z along the axis of Vzz. These counts move charge from anions to cations, so they compare only between sites with like neighbours, and to about 0.03 electron. A positive imbalance makes Vzz more positive, but uneven p orbitals, which aren't counted, often outweigh it.", "The isomer shift is against Ir metal, from the density at the nucleus by a straight line that is fitted to the measured shifts of 7 sites. So few sites make the known error itself unsure, and five of them are complex ions, which we calculated in salts of our own choice."]}, "run_times": {"this_property": ["r²SCAN single point with electric field gradients (10 atoms, 486 k-points): 10 s on 4 vCPUs (Intel Xeon).", "r²SCAN single point (10 atoms, 486 k-points): 15 s on 4 vCPUs (Intel Xeon).", "Together these used 1.7 vCPU-minutes."]}}